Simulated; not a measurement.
{"formula": "La4PNTe2", "space_group": "P2/m", "property": "plasma frequency and Fermi velocity", "method": {"name": "r²SCAN+rVV10", "program": "The DFT code and BoltzTraP2 26.3.1", "known_error": "In our tests on 28 metals, its plasma frequencies missed the measured ones by 13% in the median and were mostly too high, most of all in the magnets Fe and FeSn, at 1.7 and 2.6 times the measured."}, "notes": ["BoltzTraP2 interpolated the bands from 259 irreducible k-points. The sums over the Fermi surface are at 300 K, without spin–orbit coupling. The plasma frequency is Drude's, unscreened. All electrons are taken to have one mean free path λ, which isn't calculated. Correlations that make electrons heavier are left out."], "structure": {"cell": {"a": 7.24, "b": 4.187, "c": 7.737, "beta": 108.16}, "sites": [["La", "2m", 0.2849, 0, 0.803], ["La", "2n", 0.2569, 0.5, 0.2046], ["P", "1a", 0, 0, 0], ["N", "1e", 0.5, 0.5, 0], ["Te", "1f", 0, 0.5, 0.5], ["Te", "1g", 0.5, 0, 0.5]], "relaxed_in": "r²SCAN+rVV10", "starting_structure": "a calculated one from the Alexandria database"}, "values": {"plasma_frequency_eV": 2.46, "rms_fermi_velocity_1e5_m_per_s": 3.8, "resistivity_times_mean_free_path_1e-16_ohm_m2": 33.4, "lowest_plasma_frequency_eV": 1.57, "highest_plasma_frequency_eV": 3.03, "resistivity_times_mean_free_path_along_best_axis_1e-16_ohm_m2": 22.7, "resistivity_times_mean_free_path_along_worst_axis_1e-16_ohm_m2": 71.2}, "ground_state": {"method": "r²SCAN+rVV10", "program": "dft", "energy_above_hull_meV_per_atom": 105, "magnetic_order": "none"}, "notes_on_the_results": {"notes": ["The plasma frequency is 3.03 eV at 3° from a, 2.56 along b and 1.57 at 3° from the normal to the ab plane, with a root mean square of 2.46. On their own k-mesh, these sums have 0.45 states per eV and atom at the Fermi level.", "The resistivity times λ is 22.7 × 10⁻¹⁶ Ω m² at 4° from a, 31.5 along b and 71.2 at 4° from the normal to the ab plane, with a harmonic mean of 33.4."]}, "run_times": {"this_property": ["r²SCAN+rVV10 single point with band energies, 3 runs (8 atoms, 200 k-points): from 8 s (bands at 259 k-points) to 28 s (bands at 100 k-points) on 16 vCPUs, summing to 47 s.", "BoltzTraP2, band interpolation and Boltzmann transport, 2 runs (8 atoms, 2 bands): 3 s (100 irreducible k-points) and 3 s (259 irreducible k-points) on 4 vCPUs (AMD EPYC).", "Together these used 13 vCPU-minutes."]}}